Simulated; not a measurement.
{"formula": "BaIn2(P2O7)2", "space_group": "C2/c", "property": "relaxed structure and formation energy", "method": {"name": "r²SCAN", "program": "dft", "known_error": "On oxides and halides in our tests, it missed measured formation enthalpies by 0.07 eV per atom and volumes by 1% on average. Its competing phases and elements may have used any of our builds. Put on one zero, their energies agreed within 0.13 meV per atom in nine of ten, but about one magnetic run in fifty ended in another state."}, "notes": ["A learned potential took the relaxation's first steps, and DFT finished it. No distortion of lower symmetry was looked for, except any that an order of spins or orbitals brings, so the crystal may be unstable against one.", "The hull is built from a list of measured and predicted phases of these elements, in the same method. Most of those were relaxed by a learned potential and then loosely by DFT, which in a few left the potential's cell as it was.", "A label such as In1 counts that element's sites, in the structure's order.", "The formation energy is relative to bcc Ba, tetragonal In, black P (measured enthalpies usually start from red P or else from white P, which lies higher) and O₂ molecules.", "Our list of phases has no other structure of this formula, so none was compared.", "The gap in r²SCAN is typically 20 to 30% too narrow, by our tests."], "values": {"formation_energy_eV_per_atom": -2.481, "energy_above_hull_meV_per_atom": 0, "cohesive_energy_eV_per_atom": 5.35, "band_gap_eV": 5.02, "gap_is_direct": false, "least_direct_gap_eV": 5.09, "density_g_per_cm3": 4.21, "volume_Å3_per_atom": 13.42, "magnetic_order": "none", "dimensions_of_bonding": 3, "is_polar": false, "nearest_neighbours_Å": {"P–O": 1.51, "In–O": 2.1, "Ba–O": 2.82}, "neighbours": {"Ba": "12 O at 2.82 to 3.35 Å [2 more O at 3.85 Å]", "In1 and In2": "6 O at 2.10 to 2.18 Å [InO₆ octahedron, angles 81 to 100°]", "P1 and P2": "4 O at 1.51 to 1.62 Å", "O1, O2, O4, O5 and O6": "1 P at 1.51 to 1.53 Å, 1 In at 2.11 to 2.18 Å (P–O–In 128 to 150°) and 1 Ba at 2.82 to 3.12 Å", "O3": "1 P at 1.51 Å and 1 In at 2.10 Å (P–O–In 134°)", "O7": "2 P at 1.60 and 1.62 Å (131° apart) and 1 Ba at 3.35 Å"}, "shortest_distances_of_other_pairs_Å": {"Ba–P": 3.32, "Ba–In": 3.82}, "lowest_mixture_of_other_formulas": [{"formula": "InPO4", "space_group": "Cmcm", "share_of_atoms": 0.571, "formation_energy_eV_per_atom": -2.253, "structure_is_from": "the Materials Project"}, {"formula": "BaP2O6", "space_group": "P2_1/c", "share_of_atoms": 0.429, "formation_energy_eV_per_atom": -2.737, "structure_is_from": "the Materials Project"}], "energy_above_that_mixture_meV_per_atom": -21}, "structure": {"cell": {"a": 10.946, "b": 10.685, "c": 9.914, "beta": 103.54}, "sites": [["Ba", "4c", 0.25, 0.25, 0], ["In", "4a", 0, 0, 0], ["In", "4e", 0, 0.4462, 0.25], ["P", "8f", 0.0559, 0.309, 0.5605], ["P", "8f", 0.2245, 0.0449, 0.3002], ["O", "8f", 0.0158, 0.1785, 0.5941], ["O", "8f", 0.0373, 0.402, 0.9017], ["O", "8f", 0.0683, 0.3198, 0.4129], ["O", "8f", 0.1347, 0.0863, 0.1666], ["O", "8f", 0.1637, 0.0143, 0.418], ["O", "8f", 0.187, 0.4386, 0.2143], ["O", "8f", 0.1905, 0.3301, 0.6639]], "relaxed_in": "r²SCAN", "before_relaxation": {"source": "a calculated one from the Materials Project", "space_group": "C2/c", "cell": {"a": 11.081, "b": 10.837, "c": 10.042, "beta": 103.57}, "sites": [["Ba", "4c", 0.25, 0.25, 0], ["In", "4a", 0, 0, 0], ["In", "4e", 0, 0.4471, 0.25], ["P", "8f", 0.0568, 0.3089, 0.5605], ["P", "8f", 0.2241, 0.0452, 0.2995], ["O", "8f", 0.0176, 0.1786, 0.5936], ["O", "8f", 0.0365, 0.4003, 0.9009], ["O", "8f", 0.0675, 0.3206, 0.4128], ["O", "8f", 0.136, 0.0865, 0.1655], ["O", "8f", 0.162, 0.0137, 0.4154], ["O", "8f", 0.1871, 0.4399, 0.2145], ["O", "8f", 0.1917, 0.3299, 0.6626]]}}, "notes_on_the_results": {"notes": ["Through its 12 O, Ba shares faces with 2 In, edges with 6 P, and corners with 4 In and 2 P. Through its 6 O, In1 shares faces with 2 Ba, and corners with 6 P. Through its 6 O, In2 shares corners with 4 Ba and 6 P. Through its 4 O, P1 shares an edge with 1 Ba, and corners with 1 Ba, 3 In and 1 P (P–O–P 131°). Through its 4 O, P2 shares edges with 2 Ba, and corners with 3 In and 1 P (P–O–P 131°).", "The relaxed crystal is itself among the listed phases, one from the Materials Project, and the Materials Project or the COD lists a sample in its space group.", "No moments survive from a start with parallel spins.", "The band gap is indirect, from the zone-boundary point k = (0, 1, 0) to Γ. The least direct gap lies at Γ. Here k is in the reciprocal axes of the conventional cell."]}, "run_times": {"relaxation_and_ground_state": ["The learned potential PET-MAD, first guess at the structure, which DFT may not use (42 atoms): 20 s on 4 vCPUs (AMD EPYC).", "r²SCAN single point, 2 runs (42 atoms): 14 s (18 k-points, spin-polarised) and 20 s (75 k-points) on 16 vCPUs (AMD EPYC).", "r²SCAN relaxation (42 atoms, 18 k-points, 6 steps): 18 s on 16 vCPUs (AMD EPYC).", "r²SCAN single point with band energies, 2 runs (42 atoms, 18 k-points): 14 s (bands at 10 k-points) and 26 s (bands at 54 k-points) on 16 vCPUs (AMD EPYC).", "Together these used 26 vCPU-minutes."]}}